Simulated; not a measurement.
{"formula": "Tl3InO3", "space_group": "P2_1/m", "property": "Bader charges", "method": {"name": "r²SCAN+rVV10, with Bader's analysis of the density", "program": "our DFT code", "known_error": "In our tests on over 100 crystals, our DFT code's and VASP's mean charges of an element differed by 0.01 e in the median, and by about 0.3 e at most, in perchlorates, where our DFT code's match a calculation with all the electrons."}, "notes": ["Sites are numbered by element in the order of the structure's list, and are given only where an element's atoms differ by 0.05 e or more.", "A Bader charge is not an oxidation state: in a salt it's usually smaller, and in an alloy it also counts how the atoms share the space.", "Our own script averages the atoms' charges, and gives any maximum of the density on a bond between two like atoms of a non-metal or metalloid to those atoms.", "The values leave out spin–orbit coupling.", "The remaining notes are on the crystal's structure and ground state.", "The gap of an oxide of Zn, Cd, In or tetravalent Sn in r²SCAN+rVV10 is often half the real one.", "With spin–orbit coupling a gap in r²SCAN+rVV10 is usually too narrow, so it needn't be nearer the real one than the gap without."], "caution": "The crystal's structure or ground state is in some doubt; see the notes after the results.", "structure": {"cell": {"a": 7.548, "b": 3.365, "c": 10.286, "beta": 91.41}, "sites": [["Tl", "2e", 0.1193, 0.25, 0.3588], ["Tl", "2e", 0.6237, 0.25, 0.8693], ["Tl", "2e", 0.6528, 0.25, 0.3566], ["In", "2e", 0.1186, 0.25, 0.894], ["O", "2e", 0.1112, 0.25, 0.6857], ["O", "2e", 0.0797, 0.25, 0.1045], ["O", "2e", 0.6926, 0.25, 0.0969]], "relaxed_in": "r²SCAN+rVV10", "starting_structure": "a calculated one from the Alexandria database"}, "values": {"mean_charges_e": {"Tl": 0.62, "In": 1.89, "O": -1.25}, "charges_of_unlike_sites_e": {"O1": -1.22, "O2": -1.29, "O3": -1.25}, "mean_basin_volumes_Å3": {"Tl": 26.6, "In": 11.8, "O": 13.0}}, "ground_state": {"method": "r²SCAN+rVV10", "program": "our DFT code", "energy_above_hull_meV_per_atom": 0, "magnetic_order": "none"}, "notes_on_the_results": {"notes": ["The remaining notes are on the crystal's structure and ground state.", "The crystal's relaxation moved far from the starting structure."]}, "run_times": {"this_property": ["Our DFT code, r²SCAN+rVV10 single point with Bader charges (14 atoms, 144 k-points): 10 s on 16 vCPUs (AMD EPYC)."]}}